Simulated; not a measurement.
{"formula": "CoSO4·H2O", "space_group": "C2/c", "property": "electric field gradients and quadrupole couplings", "method": {"name": "r²SCAN+U (U = 2.3 eV on Co)", "program": "dft", "known_error": "In our tests on 74 crystals, none a known magnet or with a U, 83 quadrupole couplings lay typically 10% from the measured ones, but small ones can be far off, and in four salts with nearly degenerate d orbitals Fe's Mössbauer splittings were mostly 1.6 to 3 times too large."}, "notes": ["The gradients are for atoms at rest. Vzz is the tensor's principal value of largest size. A coupling is the size of eQVzz/h, for the isotope's tabulated quadrupole moment Q (Stone, IAEA, INDC(NDS)-0833, 2021). A site's number counts its element's sites in the structure's order.", "The gradients are those of the magnetic state, whose order, uneven filling of the orbitals or slight distortion can give a site a gradient or an asymmetry that the structure's symmetry forbids. Where it makes a site's atoms differ, the largest is given. An NQR line leaves out the hyperfine field of that order, which would split it.", "Our tests had no ²H. Where water or a CH₃, NH₃ or NH₄ group turns, a measured coupling is an average, and can be far smaller.", "The remaining notes are on the crystal's structure and ground state.", "In our tests on oxides, the gap in r²SCAN with a U missed measured ones by 0.5 eV on average, and was about as often too wide as too narrow.", "r²SCAN+U can choose the wrong magnetic order, or give one to a crystal that really has none."], "caution": "Some of these results are doubtful; see the notes after them.", "structure": {"cell": {"a": 6.897, "b": 7.704, "c": 7.446, "beta": 116.34}, "sites": [["Co", "4c", 0.25, 0.25, 0], ["H", "8f", 0.0856, 0.0388, 0.7045], ["S", "4e", 0, 0.408, 0.25], ["O", "4e", 0, 0.8866, 0.25], ["O", "8f", 0.0172, 0.2987, 0.0959], ["O", "8f", 0.1962, 0.4798, 0.8428]], "relaxed_in": "r²SCAN+U (U = 2.3 eV on Co)", "starting_structure": "a measured one from the Crystallography Open Database"}, "values": {"sites": {"Co": {"Vzz_1e21_V_per_m2": -9.06, "asymmetry": 0.93, "Vzz_axis": "at 53° to its shortest bond (to O)", "isotope": "59Co", "quadrupole_coupling_size_MHz": 92.0, "highest_NQR_line_MHz": 17.9}, "H": {"Vzz_1e21_V_per_m2": 3.22, "asymmetry": 0.07, "isotope": "2H", "quadrupole_coupling_size_MHz": 0.223, "highest_NQR_line_MHz": 0.171}, "S": {"Vzz_1e21_V_per_m2": -1.25, "asymmetry": 0.98, "isotope": "33S", "quadrupole_coupling_size_MHz": 2.1, "highest_NQR_line_MHz": 1.21}, "O1": {"Vzz_1e21_V_per_m2": 9.91, "asymmetry": 0.98, "isotope": "17O", "quadrupole_coupling_size_MHz": 6.13, "highest_NQR_line_MHz": 1.63}, "O2": {"Vzz_1e21_V_per_m2": 14.1, "asymmetry": 0.13, "isotope": "17O", "quadrupole_coupling_size_MHz": 8.74, "highest_NQR_line_MHz": 2.61}, "O3": {"Vzz_1e21_V_per_m2": 14.1, "asymmetry": 0.25, "isotope": "17O", "quadrupole_coupling_size_MHz": 8.71, "highest_NQR_line_MHz": 2.58}}}, "ground_state": {"method": "r²SCAN+U", "program": "dft", "energy_above_hull_meV_per_atom": 0, "magnetic_order": "antiferromagnetic"}, "notes_on_the_results": {"notes": ["By Löwdin's projections, Co's d orbitals hold 7.20 electrons, and dxy + dx²−y² − (dxz + dyz)/2 − dz² is −0.38, with z along the axis of Vzz. These counts move charge from anions to cations, so they compare only between sites with like neighbours, and to about 0.03 electron. A positive imbalance makes Vzz more positive, but uneven p orbitals, which aren't counted, often outweigh it.", "Where the asymmetry is near 1, Vzz's sign and axis say little.", "The remaining notes are on the crystal's structure and ground state.", "The electrons with a U may settle in several states, and this is the lowest that a search found in this cell."]}, "run_times": {"this_property": ["r²SCAN+U single point with electric field gradients (36 atoms, 120 k-points, spin-polarised): 36 s on 16 vCPUs (AMD EPYC).", "r²SCAN+U single point (36 atoms, 120 k-points, spin-polarised): 39 s on 16 vCPUs (AMD EPYC).", "Together these used 20 vCPU-minutes."]}}